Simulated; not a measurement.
{"material": "amorphous SiO₂/largely crystalline HfO₂ with an oxide layer of 75% Sr and 25% Nd", "family": "dipole layers between amorphous silica and largely crystalline hafnia", "design": {"dopant": "Nd", "codopant": "Sr", "share": 75}, "added_cations_1e14_per_cm2": {"Nd": 1.81, "Sr": 5.44}, "method": "Learned potentials made this structure. NEP89 quenched the two films, and PET-MAD relaxed them, and then, with every mass set to 25 u, melted the middle of the stack at 5000 K, held it at 3200 K for 4.5 ps, cooled it to 1400 K in 9 ps and then to 100 K, and relaxed it. r²SCAN in our DFT code at 500 eV (PAW, Γ point, dipole correction) then relaxed it for up to 12 steps, towards 0.12 eV/Å. Atoms tagged 0 stayed where the potentials put them, and those tagged 2 moved as one body. The undoped stacks' and crystalline oxides' values were calculated beforehand in our DFT code, with the same PAW files. A threshold shift is the vacuum step of a blank, which is the same stack with a layer of HfO₂, less this stack's. The learned potential is poor for open 4f shells, so it melted La in place of Nd, and only the DFT relaxation tells the two apart. There Nd is trivalent, with its 4f electrons held in the core, so their levels are left out of the gap.", "check_against_measurements": "This method missed its check: for six elements, differences between mean shifts were 0.32 V off, where 0.25 was allowed and predicting no change gives 0.44. That supports a large change's direction, and not its size. The other quantities are unchecked. No measured shift was compared for Nd. Measured with Sr alone, in other stacks: the most negative of five caps of unknown dose (Kirsch et al., Applied Physics Letters, 2008), whose shifts were 0.25 to 0.6 V in size (Sivasubramani et al., VLSI Symposium 2007).", "limits": "There is no silicon channel, gate metal or fixed charge, and the layer was put at the interface by hand. The potentials have no explicit long-range electrostatics. PET-MAD's energies favour large dipoles more than r²SCAN's do, so it probably exaggerates differences between layers. The slab's free faces can set its gap. The melt's height is fixed by an assumed volume for each oxide, which the added thickness mostly repeats.", "note": "This is one small glass. Its step scatters from glass to glass by 0.6 to 1.2 V, depending on the layer, so only the mean of many is a prediction. A state's shares are as our DFT code divides it among the atoms, and another division would give other shares.", "caution": "Some of these results are doubtful; see the notes after them.", "zero_of_the_shifts": "The blank only adds HfO₂ to HfO₂, which should shift nothing, yet its vacuum step lies 0.26 ± 0.05 V from that of the stack with no layer, for an unknown cause. So the zero of these shifts is unsure by about that much, and those from the blank were mostly more negative than the measured ones.", "threshold_shift_of_all_cells_V": {"mean": -0.955, "standard_error": 0.083, "cells": 128, "mean_from_the_stack_with_no_layer": -0.69}, "r2SCAN": {"vacuum_step_hafnia_less_silica_eV": -0.695, "slab_gap_eV": 4.014, "highest_filled_state_shares": {"O": 0.92, "Si": 0.0, "Hf": 0.02, "Sr": 0.03, "Nd": 0.02}, "lowest_empty_state_shares": {"O": 0.4, "Si": 0.0, "Hf": 0.6, "Sr": 0.0, "Nd": 0.0}, "threshold_shift_V": -0.995, "largest_force_left_eV_per_angstrom": 0.108, "dopants": {"Nd": {"effective_coordination_number": 6.02, "oxygen_bond_angstrom": 2.459, "share_of_its_oxygens_on_Si": 0.33, "share_of_its_oxygens_on_Hf": 0.67}, "Sr": {"effective_coordination_number": 5.42, "oxygen_bond_angstrom": 2.546, "share_of_its_oxygens_on_Si": 0.54, "share_of_its_oxygens_on_Hf": 0.54}}, "Si_O_Si_bridges": 43, "oxygens_on_one_Si": 10, "O_O_bonds": 0}, "structure_from_the_learned_potentials": {"cell_angstrom": [10.5, 10.5, 29.0], "elements": "O O O O O O O O O Si O O Si Si O Si Si Si O O O O O O O Si O O O O O Si O O O O O O O O O O Si Si Si O Si O O O Si O O O Si Si O O Si Si Si O Si O Si Si O O Si O Si Si O Hf O O O O O O O Hf Hf O O O Hf Hf O Hf O O O Hf Hf O Hf O O O Hf O O O O O O Hf O O O O Hf O O Hf O Hf Hf O O O O Hf O Hf O O O O O Hf O Hf Hf O Hf Hf O Hf O Hf O O O Sr Sr O O Nd O O O Sr Sr O Sr O Nd Sr O", "tags": "10010001001010111010110111011000110111100011001000000010111011111011000022212112122111212112221111111212121121222111112212211211122222122122212211111111111111111", "positions_angstrom": [[2.282, 2.616, 9.925], [7.977, 2.748, 6.805], [0.426, 9.484, 7.387], [3.571, 6.172, 15.047], [2.584, 2.646, 5.677], [4.185, 0.449, 6.138], [9.515, 9.741, 5.2], [1.798, 5.723, 9.917], [2.039, 4.202, 7.704], [7.746, 1.691, 8.0], [10.455, 9.766, 12.449], [6.371, 1.012, 7.543], [3.286, 1.826, 8.955], [0.568, 9.525, 5.761], [5.566, 3.442, 13.541], [5.1, 4.384, 9.21], [1.387, 5.544, 11.468], [9.56, 9.828, 8.175], [6.442, 10.226, 10.058], [1.297, 8.131, 5.263], [8.421, 6.065, 10.14], [3.99, 0.561, 9.685], [8.597, 4.931, 5.563], [8.59, 8.182, 11.727], [7.544, 2.114, 9.562], [2.033, 2.669, 11.496], [0.085, 3.268, 6.175], [8.296, 5.882, 12.907], [5.146, 4.285, 10.907], [8.351, 9.051, 7.419], [9.152, 0.88, 8.005], [5.559, 10.349, 6.796], [1.536, 4.428, 14.581], [0.047, 6.398, 11.682], [2.138, 6.81, 7.439], [1.448, 1.253, 11.942], [9.72, 9.496, 9.762], [5.948, 1.787, 11.582], [1.094, 3.947, 11.764], [9.245, 4.48, 8.147], [2.243, 1.184, 7.83], [7.773, 6.522, 7.514], [8.923, 6.564, 11.613], [2.172, 5.865, 14.274], [9.147, 3.828, 6.639], [1.614, 5.299, 5.38], [5.088, 3.087, 12.036], [8.038, 7.598, 5.178], [1.598, 0.23, 5.428], [6.657, 4.666, 8.774], [1.607, 3.85, 6.185], [4.051, 5.562, 8.697], [10.165, 6.702, 6.543], [6.602, 9.758, 5.657], [7.092, 1.037, 10.697], [1.216, 6.734, 6.104], [10.369, 1.538, 14.044], [5.047, 2.616, 16.09], [4.962, 9.678, 9.595], [2.69, 1.112, 6.26], [5.973, 2.246, 14.754], [2.522, 5.948, 12.578], [9.278, 9.609, 11.336], [4.411, 8.68, 10.667], [0.727, 0.501, 13.23], [8.066, 5.465, 8.695], [4.491, 2.943, 8.664], [8.348, 0.447, 11.53], [8.619, 6.443, 6.142], [5.19, 9.317, 8.028], [2.451, 5.576, 8.452], [8.099, 9.102, 5.808], [5.5, 4.0, 22.005], [4.03, 7.5, 23.392], [2.735, 2.253, 23.767], [4.548, 0.77, 18.663], [5.177, 9.25, 23.818], [6.772, 2.236, 20.079], [9.26, 9.285, 19.84], [8.03, 4.001, 21.815], [9.717, 5.739, 16.164], [6.617, 5.75, 22.296], [1.366, 2.253, 22.292], [1.84, 2.19, 19.926], [6.754, 7.787, 18.134], [7.193, 5.775, 20.166], [1.367, 9.252, 22.29], [0.229, 2.59, 18.554], [10.428, 2.25, 23.819], [2.84, 0.289, 19.559], [1.703, 7.47, 17.911], [2.736, 9.255, 23.765], [2.734, 5.756, 23.766], [4.03, 0.5, 23.395], [7.98, 3.951, 19.685], [7.022, 3.899, 17.94], [2.926, 4.254, 19.622], [1.973, 10.427, 14.111], [9.91, 0.622, 18.344], [4.389, 3.365, 18.769], [8.305, 0.569, 19.699], [2.78, 7.502, 21.808], [1.523, 9.209, 20.141], [5.175, 5.749, 23.818], [4.041, 8.98, 19.575], [7.985, 5.753, 23.772], [6.547, 7.21, 15.071], [5.805, 2.304, 18.001], [0.25, 4.002, 22.006], [7.078, 0.51, 17.988], [0.251, 7.502, 22.005], [10.429, 9.252, 23.818], [9.281, 7.501, 23.398], [10.39, 9.006, 16.396], [1.94, 10.406, 17.849], [5.642, 9.482, 18.452], [0.059, 2.599, 16.631], [0.292, 5.793, 17.742], [4.029, 3.999, 23.396], [8.03, 0.501, 21.813], [6.802, 9.368, 20.195], [7.986, 2.253, 23.773], [8.032, 7.5, 21.814], [5.945, 9.149, 15.001], [9.689, 7.203, 18.647], [6.618, 2.252, 22.298], [3.978, 5.964, 19.141], [4.792, 9.128, 16.649], [1.166, 7.117, 14.564], [2.78, 0.502, 21.809], [5.502, 0.502, 22.006], [9.283, 0.5, 23.396], [0.252, 0.501, 22.002], [1.365, 5.753, 22.292], [2.754, 7.408, 19.674], [5.177, 2.25, 23.822], [6.618, 9.251, 22.295], [0.227, 9.183, 18.346], [5.504, 7.5, 22.005], [9.28, 4.001, 23.399], [7.986, 9.254, 23.771], [8.009, 7.625, 19.67], [2.778, 4.002, 21.811], [10.427, 5.752, 23.82], [4.486, 8.652, 13.801], [2.323, 2.558, 15.739], [5.576, 5.882, 17.044], [1.55, 5.795, 20.201], [7.883, 9.523, 14.798], [2.439, 8.688, 15.691], [7.509, 2.458, 15.1], [5.482, 0.759, 14.291], [1.719, 4.164, 18.012], [5.191, 6.472, 13.108], [9.048, 0.725, 15.97], [9.745, 4.427, 18.812], [9.551, 3.827, 14.561], [3.515, 2.669, 12.219], [9.047, 7.581, 14.827], [3.862, 10.389, 12.398], [9.293, 2.327, 20.009]]}, "structure_after_r2SCAN": {"cell_angstrom": [10.5, 10.5, 29.0], "elements": "O O O O O O O O O Si O O Si Si O Si Si Si O O O O O O O Si O O O O O Si O O O O O O O O O O Si Si Si O Si O O O Si O O O Si Si O O Si Si Si O Si O Si Si O O Si O Si Si O Hf O O O O O O O Hf Hf O O O Hf Hf O Hf O O O Hf Hf O Hf O O O Hf O O O O O O Hf O O O O Hf O O Hf O Hf Hf O O O O Hf O Hf O O O O O Hf O Hf Hf O Hf Hf O Hf O Hf O O O Sr Sr O O Nd O O O Sr Sr O Sr O Nd Sr O", "tags": "10010001001010111010110111011000110111100011001000000010111011111011000022212112122111212112221111111212121121222111112212211211122222122122212211111111111111111", "positions_angstrom": [[2.237, 2.67, 9.844], [7.977, 2.748, 6.805], [0.426, 9.484, 7.387], [3.225, 6.424, 15.062], [2.584, 2.646, 5.677], [4.185, 0.449, 6.138], [9.515, 9.741, 5.2], [1.793, 5.78, 9.893], [2.039, 4.202, 7.704], [7.746, 1.691, 8.0], [10.344, 9.866, 12.462], [6.371, 1.012, 7.543], [3.276, 1.85, 8.94], [0.568, 9.525, 5.761], [5.352, 3.612, 13.443], [5.096, 4.388, 9.175], [1.302, 5.632, 11.418], [9.56, 9.828, 8.175], [6.384, 10.271, 10.066], [1.297, 8.131, 5.263], [8.353, 6.112, 10.125], [3.947, 0.571, 9.676], [8.597, 4.931, 5.563], [8.501, 8.26, 11.713], [7.515, 2.144, 9.542], [1.91, 2.747, 11.398], [0.085, 3.268, 6.175], [8.274, 5.983, 12.889], [5.051, 4.341, 10.845], [8.351, 9.051, 7.419], [9.152, 0.88, 8.005], [5.559, 10.349, 6.796], [1.215, 4.648, 14.496], [-0.022, 6.514, 11.549], [2.138, 6.81, 7.439], [1.248, 1.358, 11.822], [9.699, 9.516, 9.766], [5.872, 1.887, 11.533], [0.999, 4.038, 11.663], [9.245, 4.48, 8.147], [2.243, 1.184, 7.83], [7.773, 6.522, 7.514], [8.862, 6.647, 11.576], [1.871, 6.08, 14.237], [9.147, 3.828, 6.639], [1.614, 5.299, 5.38], [4.956, 3.156, 11.964], [8.038, 7.598, 5.178], [1.598, 0.23, 5.428], [6.657, 4.666, 8.774], [1.607, 3.85, 6.185], [4.051, 5.562, 8.697], [10.165, 6.702, 6.543], [6.602, 9.758, 5.657], [7.013, 1.1, 10.687], [1.216, 6.734, 6.104], [10.064, 1.772, 13.839], [4.628, 2.787, 15.886], [4.926, 9.686, 9.597], [2.69, 1.112, 6.26], [5.644, 2.405, 14.644], [2.369, 6.076, 12.56], [9.203, 9.679, 11.321], [4.374, 8.682, 10.662], [0.506, 0.713, 13.164], [8.066, 5.465, 8.695], [4.492, 2.941, 8.63], [8.281, 0.514, 11.498], [8.619, 6.443, 6.142], [5.19, 9.317, 8.028], [2.451, 5.576, 8.452], [8.099, 9.102, 5.808], [4.989, 4.353, 21.769], [3.52, 7.854, 23.156], [2.224, 2.607, 23.531], [4.068, 1.112, 18.47], [4.666, 9.603, 23.582], [6.255, 2.596, 19.847], [8.773, 9.622, 19.623], [7.519, 4.355, 21.579], [9.321, 6.047, 16.003], [6.106, 6.103, 22.06], [0.855, 2.607, 22.056], [1.351, 2.528, 19.708], [6.328, 8.162, 17.878], [6.688, 6.126, 19.924], [0.856, 9.605, 22.054], [-0.259, 2.927, 18.351], [9.917, 2.603, 23.583], [2.356, 0.627, 19.336], [1.284, 7.81, 17.694], [2.225, 9.608, 23.529], [2.223, 6.11, 23.53], [3.519, 0.854, 23.159], [7.49, 4.305, 19.454], [6.535, 4.235, 17.718], [2.457, 4.59, 19.398], [1.739, 10.762, 14.123], [9.449, 0.933, 18.142], [3.842, 3.719, 18.394], [7.82, 0.892, 19.469], [2.27, 7.855, 21.572], [1.032, 9.549, 19.907], [4.664, 6.103, 23.582], [3.562, 9.332, 19.386], [7.474, 6.106, 23.536], [6.225, 7.397, 14.866], [5.339, 2.627, 17.813], [-0.261, 4.356, 21.77], [6.591, 0.818, 17.77], [-0.26, 7.856, 21.769], [9.918, 9.605, 23.582], [8.77, 7.855, 23.162], [10.001, 9.262, 16.173], [1.495, 10.738, 17.61], [5.155, 9.822, 18.248], [-0.361, 2.87, 16.439], [-0.138, 6.13, 17.59], [3.518, 4.353, 23.16], [7.52, 0.855, 21.577], [6.309, 9.697, 19.97], [7.476, 2.607, 23.537], [7.521, 7.854, 21.578], [5.587, 9.313, 14.881], [9.238, 7.552, 18.452], [6.107, 2.606, 22.062], [3.527, 6.295, 18.997], [4.318, 9.342, 16.472], [0.859, 7.35, 14.389], [2.269, 0.856, 21.573], [4.991, 0.856, 21.77], [8.772, 0.854, 23.16], [-0.259, 0.855, 21.766], [0.855, 6.107, 22.056], [2.301, 7.748, 19.467], [4.666, 2.604, 23.586], [6.107, 9.605, 22.059], [-0.239, 9.505, 18.138], [4.993, 7.854, 21.769], [8.769, 4.354, 23.163], [7.475, 9.608, 23.535], [7.535, 7.964, 19.437], [2.267, 4.356, 21.575], [9.917, 6.106, 23.584], [4.108, 8.817, 13.706], [1.958, 2.718, 15.656], [5.106, 6.189, 16.866], [1.056, 6.145, 19.951], [7.502, 9.731, 14.62], [2.051, 8.927, 15.575], [7.16, 2.637, 15.043], [5.176, 0.926, 14.14], [1.226, 4.498, 17.826], [4.828, 6.699, 12.939], [8.7, 0.937, 15.738], [9.252, 4.763, 18.592], [9.196, 4.081, 14.46], [3.388, 2.702, 12.119], [8.729, 7.826, 14.648], [3.579, 10.508, 12.29], [8.778, 2.659, 19.777]]}, "notes_on_the_results": {"known_limit": "Where our DFT code holds a lanthanide's 4f shell in the core, it uses pslibrary's PAW files with an added f projector. That projector was set by agreement with VASP, so a repeat in VASP isn't wholly independent. "}, "run_times": ["melt and quench of 2 cells with the learned potential PET-MAD, 64 runs (161 atoms): 1,930 to 5,712 s each on 4 vCPUs (AMD EPYC, Intel Xeon).", "r²SCAN relaxation in our DFT code, 128 runs (161 atoms): 146 to 1,354 s each on 16 vCPUs (AMD EPYC, Intel Xeon).", "HSE06 single point in our DFT code, 4 runs (161 atoms): 535 to 1,103 s each on 16 vCPUs (AMD EPYC, Intel Xeon)."]}